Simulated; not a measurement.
{"formula": "Cd0.857Ge0.143Te", "space_group": "F-43m", "property": "random alloy", "of": {"alloy": "Cd1-xGexTe", "x": 0.143}, "method": {"name": "r²SCAN+rVV10 on a special quasirandom cell of 70 atoms, at 0 K and without the entropy of mixing; the gap is HSE06's without spin–orbit coupling, self-consistent on one k-point, plus what a dense mesh adds in the end members, and with degenerate band edges averaged", "program": "The DFT code, and icet 4.0 for the arrangement", "known_error": "In our tests on 14 alloys of tetrahedral semiconductors, the gap (with spin–orbit coupling, where that was calculated) was on average 0.2 eV narrower than the measured one (mostly at low temperature); and six alloys' interaction parameters lay on average 0.03 eV from those fitted to phase diagrams, usually above."}, "notes": ["The distances are means over each shared site's 4 nearest atoms.", "The formation energy is relative to hcp Cd, diamond Ge and trigonal Te.", "Our list of phases has no other structure of this formula, so none was compared."], "caution": "Some of these results are doubtful; see the notes after them.", "structure": {"cell": {"a": 6.52}, "sites": [[{"Cd": 0.857, "Ge": 0.143}, "4a", 0, 0, 0], ["Te", "4c", 0.25, 0.25, 0.25]], "relaxed_in": "r²SCAN+rVV10", "starting_structure": "one between the relaxed CdTe and GeTe, both begun in the structure of CdTe, which is a measured one from the Crystallography Open Database"}, "values": {"band_gap_eV": 1.45, "band_gap_with_spin_orbit_eV": null, "gap_type": null, "bowing_at_this_x_eV": null, "end_members_gaps_in_this_structure_eV": {"CdTe": 1.57}, "mixing_energy_meV_per_atom": 6.3, "interaction_parameter_eV_per_shared_site": 0.103, "formation_energy_eV_per_atom": -0.391, "density_g_per_cm3": 5.63, "volume_Å3_per_atom": 34.55, "volume_above_vegards_law_percent": -0.9, "mean_nearest_neighbour_distances_Å": {"Cd–Te": 2.83, "Ge–Te": 2.89}}, "ground_state": {"method": "r²SCAN+rVV10", "program": "dft", "energy_above_hull_meV_per_atom": 62}, "notes_on_the_results": {"notes": ["The valence top has only 3% of its weight at Γ. So the gap is neither direct nor indirect, and may be that of an impurity level within CdTe's gap.", "The gap with spin–orbit coupling has no value, since the valence top's levels lie 0.23 eV apart in this cell, and the coupling moves them differently. Taken as it stands, the coupling's change of −0.07 eV would give 1.38 eV.", "The bowing has no value, since GeTe has no gap in this structure.", "Among measured and predicted phases the hull is of CdTe (F-43m) and GeTe (R-3m), and lies 56 meV per atom below the end members in this structure, from which the mixing energy is taken.", "The structure is the supercell's average, in CdTe's symmetry, and the atoms lie up to 0.56 Å from its sites. A learned potential took the relaxation's first steps, and DFT finished it."]}, "run_times": {"this_property": ["r²SCAN+rVV10 single point, 9 runs (2 atoms): from 3 s (5×5×5 k-mesh) to 12 s (280 k-points) on 4 vCPUs, summing to 62 s.", "r²SCAN+rVV10 relaxation, 6 runs (2 atoms): from 5 s (5×5×5 k-mesh, 5 steps) to 11 s (14×14×14 k-mesh, 4 steps) on 4 vCPUs, summing to 49 s.", "r²SCAN+rVV10 relaxation (70 atoms, 2×2×2 k-mesh, 12 steps): 6.1 min on 16 vCPUs (AMD EPYC).", "r²SCAN+rVV10 single point with band energies, 7 runs (2 atoms): from 2 s (5×5×5 k-mesh, bands at 2 k-points) to 11 s (9×9×9 k-mesh, bands at 332 k-points) on 4 vCPUs, summing to 47 s.", "r²SCAN+rVV10 single point with band energies (70 atoms, 1 k-point, bands at 1 k-point): 27 s on 16 vCPUs (AMD EPYC).", "r²SCAN+rVV10+SOC single point with band energies, 3 runs (2 atoms): from 4 s (5×5×5 k-mesh, with a search for the band edges over many further k-points) to 11 s (35 k-points, bands at 3 k-points) on 4 vCPUs, summing to 21 s.", "r²SCAN+rVV10+SOC single point with band energies (70 atoms, 1 k-point, bands at 1 k-point): 1.8 min on 16 vCPUs (AMD EPYC).", "The learned potential PET-MAD, first guess at the structure, which DFT may not use (2 atoms): 10 s on 4 vCPUs (AMD EPYC).", "The learned potential PET-MAD, relaxations of the shaken end members, with the choice of their supercell (70 atoms): 1.7 min on 4 vCPUs (Intel Xeon).", "HSE06 single point with band energies, 3 runs (2 atoms, bands at 3 k-points): from 10 s (35 k-points) to 17 s (6×6×6 k-mesh) on 16 vCPUs (AMD EPYC), summing to 42 s.", "icet and the learned potential PET-MAD, search for a special quasirandom structure, and its relaxation to start DFT from (70 atoms): 27 s on 4 vCPUs (Intel Xeon).", "HSE06 single point with unfolded bands (70 atoms, 1 k-point, bands at 1 k-point): 17 min on 32 vCPUs (AMD EPYC).", "Together these used 12 vCPU-hours.", "Of these, the runs added for a random alloy's supercell (methods run: r²SCAN+rVV10, a learned potential, HSE06, r²SCAN+rVV10+SOC) used 12 vCPU-hours.", "A calculation may also rest on runs that weren't added for it.", "Its runs, timed or not, include those on its pure end members."]}}